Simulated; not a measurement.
{"formula": "Ni7Pt3", "space_group": "Pmm2", "property": "magnetic moments under pressure", "method": {"name": "r²SCAN, from cells of slightly less and more volume with the shape and atoms relaxed, at 0 K", "program": "dft", "known_error": "In our tests of r²SCAN on three strongly magnetic metals, the net moment's fall with pressure was within 12% of the measured one in two of them, but three times too small in YFe₂, and in 29 crystals whose d ln m/d ln V was 1 or more, another meta-GGA found no magnetic order in half, and typically differed by a factor of two in the rest."}, "notes": ["The values leave out spin–orbit coupling.", "The remaining notes are on the crystal's structure and ground state.", "r²SCAN can give a metal moments that are too large, or that the real one lacks, and can choose the wrong order."], "structure": {"cell": {"a": 2.631, "b": 3.492, "c": 13.256}, "sites": [["Ni", "1a", 0, 0, 0], ["Ni", "1a", 0, 0, 0.1804], ["Ni", "1a", 0, 0, 0.3628], ["Ni", "1a", 0, 0, 0.5729], ["Ni", "1d", 0.5, 0.5, 0.0915], ["Ni", "1d", 0.5, 0.5, 0.2729], ["Ni", "1d", 0.5, 0.5, 0.9085], ["Pt", "1a", 0, 0, 0.806], ["Pt", "1d", 0.5, 0.5, 0.4666], ["Pt", "1d", 0.5, 0.5, 0.6781]], "relaxed_in": "r²SCAN", "starting_structure": "a calculated one from the Alexandria database"}, "values": {"log_moment_slope_with_log_volume": 0.8, "hydrostatic_bulk_modulus_GPa": 223}, "ground_state": {"method": "r²SCAN", "program": "dft", "energy_above_hull_meV_per_atom": 70, "magnetic_order": "ferromagnetic"}, "notes_on_the_results": {"notes": ["With 2% less and more volume (steps of 0.02 in ln V), and the shape and atoms relaxed, in the same magnetic order, the pressure changes by +4.69 and −4.21 GPa, which is a bulk modulus of 223 GPa. Each 1% of volume changes a by 0.27%, b by 0.46% and c by 0.27%.", "The integral of the spin density's size, which is 0.79 μB per atom, changes by −1.60% when squeezed and by +1.59% when stretched, so d ln m/d ln V is 0.80. The net moment changes by −0.084 and +0.083 μB per formula unit.", "The remaining notes are on the crystal's structure and ground state.", "Another structure of this formula, one from Alexandria in space group C2/m, lies 65 meV per atom below the crystal."]}, "run_times": {"this_property": ["r²SCAN relaxation in a fixed cell, 8 runs (10 atoms, 720 k-points, spin-polarised): from 43 s (2 steps) to 3.3 min (4 steps) on 16 vCPUs, summing to 14 min."]}}